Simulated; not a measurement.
{"formula": "Fe", "space_group": "P6_3/mmc", "property": "phonon spectrum", "method": {"name": "harmonic phonons by finite displacements in r²SCAN", "program": "Our DFT code for the forces and phonopy 4.13 for the interpolation, with our own scripts for the force constants and sums", "known_error": "In our tests of r²SCAN, 11 of 136 crystals with a measured structure had an imaginary mode, and in 7 crystals whose lowest mode was at 20i to 73i cm⁻¹, VASP's lay within 9 cm⁻¹ of it."}, "notes": ["The force constants are from frozen waves at 28 distinct wavevectors, on a superlattice that is at least 15 Å across.", "The electrons are smeared by 0.15 eV, which weakens any anomaly that comes from the Fermi surface.", "The zone's boundary is listed only where a wave doubles the cell.", "The k-points can move a metal's low modes far: in our tests a denser mesh raised one by half in one metal, and made a large imaginary one real in another.", "The dispersion's lines are in the reciprocal axes of the conventional cell, and run from Γ up to the wave that doubles the primitive cell. A point with * is interpolated, which is least sure for the lowest branches, and can make a real mode imaginary.", "A negative frequency is an imaginary one.", "The remaining notes are on the crystal's structure and ground state.", "r²SCAN can give a metal moments that are too large, or that the real one lacks, and can choose the wrong order."], "caution": "Some of these results are doubtful; see the notes after them.", "structure": {"cell": {"a": 2.531, "c": 4.39}, "sites": [["Fe", "2c", "1/3", "2/3", 0.25]], "relaxed_in": "r²SCAN", "starting_structure": "a calculated one from the Materials Project"}, "values": {"has_imaginary_modes": true, "most_imaginary_frequency_cm-1": -121, "most_imaginary_at": "Γ", "highest_frequency_cm-1": 322, "optical_frequencies_at_gamma_cm-1": [-121, -121, 322], "frequencies_at_zone_boundary_cm-1": {"A": [-91, -91, -91, -91, 228, 228], "M": [88, 147, 165, 233, 235, 264], "L": [139, 139, 156, 156, 258, 258]}, "dispersion_cm-1": {"(ζ, 0, 0)": {"ζ = 0": [-121, -121, 0, 0, 0, 322], "ζ = 1/8*": [-121, -68, -59, 62, 111, 314], "ζ = 1/4*": [-106, -89, 114, 117, 182, 289], "ζ = 3/8*": [-45, 88, 154, 209, 226, 255], "ζ = 1/2": [88, 147, 165, 233, 235, 264]}, "(ζ, ζ, 0)": {"ζ = 0": [-121, -121, 0, 0, 0, 322], "ζ = 1/6": [-88, -81, 78, 184, 190, 279], "ζ = 1/4*": [55, 140, 168, 230, 232, 235], "ζ = 1/3": [162, 162, 204, 207, 207, 230], "ζ = 1/2": [88, 147, 165, 233, 235, 264]}, "(0, 0, ζ)": {"ζ = 0": [-121, -121, 0, 0, 0, 322], "ζ = 1/8*": [-118, -118, -29, -29, 62, 316], "ζ = 1/4*": [-108, -108, -56, -56, 121, 298], "ζ = 3/8*": [-99, -99, -78, -78, 177, 268], "ζ = 1/2": [-91, -91, -91, -91, 228, 228]}}, "density_of_states": {"bin_width_cm-1": 20, "percent_of_modes": [1, 1, 3, 4, 5, 7, 8, 10, 9, 8, 7, 12, 9, 2, 1, 1, 0], "percent_imaginary": 13.8}, "mean_frequency_cm-1": null, "zero_point_energy_meV_per_atom": null, "vibrational_entropy_J_per_K_mol_atoms": null, "isochoric_heat_capacity_J_per_K_mol_atoms": null}, "ground_state": {"method": "r²SCAN", "program": "our DFT code", "energy_above_hull_meV_per_atom": 168, "magnetic_order": "ferromagnetic"}, "notes_on_the_results": {"notes": ["The imaginary modes weren't calculated again with more k-points, although too few can make one where the bands are steep.", "There are imaginary modes at 14 of the 28 wavevectors that were calculated. The lowest calculated mode is 121i cm⁻¹ at Γ. It moves the atoms mostly perpendicular to c. So in r²SCAN the crystal would distort at 0 K, but that functional can invent such a mode in a magnetic metal. In our test it gave a stable ferromagnet (hcp Co) a mode of about 250i cm⁻¹ in two codes, where PBEsol has a real one at 266 cm⁻¹. But 14% of the modes in its spectrum are imaginary, against 1% in that test.", "The sums over the modes don't count as values, since they need every mode to be real. With every imaginary mode, which is 13.8% of all, taken as a real one of the same size, the sums over the zone give a mean frequency of 157 cm⁻¹, a zero-point energy of 29.2 meV per atom, and at 298 K an entropy of 35.9 and a heat capacity of 23.6 J/(K·mol of atoms).", "The forces are those of its calculated ferromagnetic order at 0 K.", "The remaining notes are on the crystal's structure and ground state.", "Another structure of this formula, a measured one (COD 9006587) in space group Im-3m, lies 168 meV per atom below the crystal."]}, "run_times": {"this_property": ["Our DFT code, r²SCAN single point (2 atoms, 16,200 k-points, spin-polarised): 32 s on 4 vCPUs (AMD EPYC).", "Our DFT code, r²SCAN single point, 48 runs (spin-polarised): from 40 s (2 atoms, 16,200 k-points) to 5.5 min (12 atoms, 2,700 k-points) on 16 vCPUs (AMD EPYC), summing to 2.7 h.", "phonopy, phonon spectrum and thermal properties from given force constants (2 atoms): 2 s on 4 vCPUs (AMD EPYC).", "phonopy, phonon density of states from given force constants (2 atoms): 3 s on 4 vCPUs (AMD EPYC).", "phonopy, phonon dispersion from given force constants (2 atoms): 1 s on 4 vCPUs (AMD EPYC).", "Together these used 44 vCPU-hours."]}}